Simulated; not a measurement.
{"formula": "CuInO2", "space_group": "R-3m", "property": "the electronic and static permittivities, Born charges and optical vibrations at Γ", "method": {"name": "the dielectric response, starting from the crystal as relaxed in LDA", "program": "our DFT code", "run_in": "LDA", "as_run": ["Our DFT code calculated the response to a field and the vibrations at Γ by perturbation theory in LDA, for the relaxed crystal."], "by_quantity": ["birefringence: LDA, of the electrons alone, at long wavelengths; in size", "refractive index: LDA, of the electrons alone, at long wavelengths"], "in_general": "Perturbation theory gives the electronic permittivity and, except in most magnets, the Born charges. Where it can't take the ground state's functional, another stands in. Harmonic vibrations give the ions' part. Against measurements, r²SCAN's electronic permittivity was typically 5% off (HSE06's 2%), at worst 31% high or 66% low, and the top frequency 3%. Across 120 crystals, r²SCAN's static permittivity was typically 4% off below 20, and 21% above. Our DFT code gives the electrons' response and force constants. A repeat uses VASP. Our own scripts take slopes where runs give only forces or Berry phases, impose symmetry and sum rules, find the modes, and apply Gonze and Lee's formulas.", "caveats": ["In our tests r²SCAN's ε∞ was 7% above measurement in GaAs, but 29% in Cu₂O, whose band edge has d states."]}, "notes": ["Our DFT code calculated the response to a field and the vibrations at Γ by perturbation theory in LDA, for the relaxed crystal."], "caution": "Some of these results are doubtful; see the notes after them.", "structure": {"cell": {"a": 3.272, "c": 17.075}, "sites": [["Cu", "3a", 0, 0, 0], ["In", "3b", 0, 0, 0.5], ["O", "6c", 0, 0, 0.1052]], "relaxed_in": "LDA", "starting_structure": "a measured one from the Crystallography Open Database"}, "values": {"electronic_permittivity": 5.49, "static_permittivity": 8.7, "refractive_index": 2.343, "birefringence": 0.186, "lowest_optical_vibration_at_Γ_in_cm⁻¹": 130, "highest_vibration_at_Γ_without_the_longitudinal_shift_in_cm⁻¹": 682, "highest_vibration_at_Γ_with_the_longitudinal_shift_in_cm⁻¹": 727}, "notes_on_the_results": {"notes": ["Electronic permittivity ε∞, with the ions held: 5.78 in the plane of a and b and 4.92 along c, with a mean of 5.49. Well below the gap and above the vibrations, the mean gives a refractive index of 2.343, and the birefringence is 0.186, with the lower index for a field along c. In LDA, whose gaps are usually too narrow, the least direct gap is only 0.85 eV, so the index and the figures that follow from it may be too large. In our tests r²SCAN's ε∞ was 7% above measurement in GaAs, but 29% in Cu₂O, whose band edge has d states.", "Born charges in e, as means over directions: Cu +0.63 (principal values +0.24, +0.24 and +1.40), In +3.24 (principal values +2.75, +3.48 and +3.48), O −1.93.", "Static permittivity, with the ions free and the cell held: 9.45 in the plane of a and b and 7.10 along c, with a mean of 8.66. Of the 3.17 that the ions add to the mean, 2.24 comes from the vibration at 385 cm⁻¹ (kinetic energy 83% O and 15% In), 0.42 from that at 648 cm⁻¹ (76% O and 23% Cu) and 0.31 from that at 273 cm⁻¹ (46% Cu and 44% In). The lowest vibration that adds 0.1 or more is at 130 cm⁻¹ (68% Cu and 30% In), and adds 0.21. The polar vibrations' mean frequency, weighted by what each adds and taken over inverse squares, is 312 cm⁻¹.", "Optical vibrations at Γ, without the longitudinal shift, in cm⁻¹: 130* (×2), 273*, 349 (×2), 385* (×2), 648*, 682. Those marked * are infrared-active. The lowest one's kinetic energy is 68% Cu and 30% In, and the highest one's 100% O. With the field that a long polar wave brings, the highest frequency in any direction is 727 cm⁻¹, and that vibration's kinetic energy is 80% O and 18% Cu."], "on_the_method": {"caveats": ["In LDA, whose gaps are usually too narrow, the least direct gap is only 0.85 eV, so the index and the figures that follow from it may be too large."]}}, "run_times": {"this_calculation": ["Our DFT code, LDA DFPT Γ-point phonons, permittivity and Born charges with their ground state (4 atoms, 500 k-points, 600-point k-mesh for the field's response in a reduced basis): 75 s on 4 vCPUs (AMD EPYC)."]}}